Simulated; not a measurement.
{"formula": "V3WAl", "space_group": "P-1", "property": "orbital make-up of the electronic states", "method": {"name": "r²SCAN, with Löwdin's projections of the states", "program": "our DFT code", "known_error": "In our tests on 61 crystals, our DFT code and VASP agreed within 0.05 eV on a centre and 1 point on a share nine times in ten, but another choice of orbitals often changes a share by 10 to 60% of itself, and typically moves a centre by 0.1 eV, or by 0.3 for an early metal's d and 0.7 for a metal's p."}, "notes": ["Our DFT code projects the states on free atoms' orbitals, made orthogonal by Löwdin's method, and our own script averages over energy, so counts and shares are approximate.", "A shell's centre is the mean energy of the middle 80% of its filled states, over all its element's atoms, and its marks are the means around their 10% and 90% points. Its count includes its share of the bonds, so a formally empty shell has one too.", "Energies are from the Fermi level, and states are counted down to −17 eV. A shell may have gaps between its marks, so its centre is a mean and needn't be a level. Weight in a distant band can pull a mark far out, and the centre too.", "Densities of states are of both spins, and are converged to about 5%, except beside narrow peaks and in dips. Those at the Fermi level are averaged over about 0.1 eV, so beside a steep edge they take in its tail.", "The rest of the states lies in shells that aren't named, such as most elements' outer s, or in no orbital, as between the atoms. Most metals' empty p shells aren't projected on, so their neighbours' counts and shares take in part of that weight.", "These states are calculated without spin–orbit coupling, which would split W 5d."], "values": {"filled_shells": {"V 3d": {"electrons_per_atom": 4.0, "centre_eV": -1.48, "lower_mark_eV": -3.5, "upper_mark_eV": -0.3}, "W 5d": {"electrons_per_atom": 5.1, "centre_eV": -2.51, "lower_mark_eV": -4.2, "upper_mark_eV": -0.8}, "Al 3p": {"electrons_per_atom": 2.5, "centre_eV": -3.24, "lower_mark_eV": -6.6, "upper_mark_eV": -0.8}}, "states_at_the_fermi_level_per_eV_per_atom": 0.82, "mean_states_per_eV_per_atom_in_ranges_from_the_fermi_level": {"−1.5 to 0 eV": 1.22, "−0.3 to 0 eV": 0.94, "0 to 0.3 eV": 0.82, "0 to 1.5 eV": 0.69}, "shares_at_the_fermi_level_percent": {"V 3d": 73, "W 5d": 10, "Al 3p": 6, "the rest": 12}, "states_at_the_fermi_level_per_eV_per_atom_of_its_element": {"V 3d": 0.99, "W 5d": 0.4, "Al 3p": 0.24}}, "structure": {"cell": {"a": 5.055, "b": 7.416, "c": 7.992, "alpha": 82.01, "beta": 80.25, "gamma": 75.02}, "sites": [["V", "2i", 0.0071, 0.0456, 0.1687], ["V", "2i", 0.1071, 0.2554, 0.8754], ["V", "2i", 0.2304, 0.4609, 0.5723], ["V", "2i", 0.3387, 0.6347, 0.2775], ["V", "2i", 0.3862, 0.7485, 0.6202], ["V", "2i", 0.4227, 0.8501, 0.9841], ["W", "2i", 0.179, 0.3376, 0.2268], ["W", "2i", 0.2738, 0.5537, 0.9223], ["Al", "2i", 0.0757, 0.1538, 0.5321], ["Al", "2i", 0.4745, 0.9483, 0.3067]], "relaxed_in": "r²SCAN", "starting_structure": "a calculated one from the Alexandria database"}, "ground_state": {"method": "r²SCAN", "program": "our DFT code", "energy_above_hull_meV_per_atom": 108, "magnetic_order": "none"}, "notes_on_the_results": {"notes": ["Within 1.5 eV of the Fermi level the density of states, per eV and atom and averaged over about 0.1 eV, is highest (1.41) at −0.75 eV. It stays above half of that from −2.48 to +0.42 eV, which reaches beyond those 1.5 eV. Within 1.5 eV of the Fermi level it is lowest (0.57) at +0.85 eV."]}, "run_times": {"this_property": ["Our DFT code, r²SCAN single point with density of states (20 atoms, 200 k-points, 1,134-point k-mesh for the density of states): 2.9 min on 16 vCPUs (Intel Xeon)."]}}